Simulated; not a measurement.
{"material": "amorphous SiO₂/largely crystalline HfO₂ with an oxide layer of 75% P and 25% La", "family": "dipole layers between amorphous silica and largely crystalline hafnia", "design": {"dopant": "La", "codopant": "P", "share": 75}, "added_cations_1e14_per_cm2": {"La": 1.81, "P": 5.44}, "method": "Learned potentials made this structure. NEP89 quenched the two films, and PET-MAD relaxed them, and then, with every mass set to 25 u, melted the middle of the stack at 5000 K, held it at 3200 K for 4.5 ps, cooled it to 1400 K in 9 ps and then to 100 K, and relaxed it. r²SCAN at 500 eV (PAW, Γ point, dipole correction) then relaxed it for up to 12 steps, towards 0.12 eV/Å. Atoms tagged 0 stayed where the potentials put them, and those tagged 2 moved as one body. The undoped stacks' and crystalline oxides' values were calculated beforehand in the DFT code, with the same PAW files. A threshold shift is the vacuum step of a blank, which is the same stack with a layer of HfO₂, less this stack's. In trials with P alone, no chain of bonds joined the silica to the hafnia in 3 of 16 cells. The shift of such a cell is that of two separate faces with the oxide between them, and not of a bonded gate stack.", "check_against_measurements": "This method missed its check: for six elements, differences between mean shifts were 0.32 V off, where 0.25 was allowed and predicting no change gives 0.44. That supports a large change's direction, and not its size. The other quantities are unchecked. No measured shift was compared for P.", "limits": "There is no silicon channel, gate metal or fixed charge, and the layer was put at the interface by hand. The potentials have no explicit long-range electrostatics. PET-MAD's energies favour large dipoles more than r²SCAN's do, so it probably exaggerates differences between layers. The slab's free faces can set its gap. The melt's height is fixed by an assumed volume for each oxide, which the added thickness mostly repeats.", "note": "This is one small glass. Its step scatters from glass to glass by 0.6 to 1.2 V, depending on the layer, so only the mean of many is a prediction. A state's shares are as the DFT code divides it among the atoms, and another division would give other shares.", "zero_of_the_shifts": "The blank only adds HfO₂ to HfO₂, which should shift nothing, yet its vacuum step lies 0.26 ± 0.05 V from that of the stack with no layer, for an unknown cause. So the zero of these shifts is unsure by about that much, and those from the blank were mostly more negative than the measured ones.", "threshold_shift_of_all_cells_V": {"mean": -0.51, "standard_error": 0.103, "cells": 127, "mean_from_the_stack_with_no_layer": -0.246}, "r2SCAN": {"vacuum_step_hafnia_less_silica_eV": -1.574, "slab_gap_eV": 4.052, "highest_filled_state_shares": {"O": 0.96, "Si": 0.0, "Hf": 0.01, "La": 0.01, "P": 0.02}, "lowest_empty_state_shares": {"O": 0.41, "Si": 0.0, "Hf": 0.59, "La": 0.0, "P": 0.0}, "threshold_shift_V": -0.255, "largest_force_left_eV_per_angstrom": 0.543, "dopants": {"La": {"effective_coordination_number": 6.23, "oxygen_bond_angstrom": 2.481, "share_of_its_oxygens_on_Si": 0.0, "share_of_its_oxygens_on_Hf": 0.62}, "P": {"effective_coordination_number": 3.96, "oxygen_bond_angstrom": 1.54, "share_of_its_oxygens_on_Si": 0.17, "share_of_its_oxygens_on_Hf": 0.62}}, "Si_O_Si_bridges": 45, "oxygens_on_one_Si": 6, "O_O_bonds": 0}, "structure_from_the_learned_potentials": {"cell_angstrom": [10.5, 10.5, 30.0], "elements": "O O Si O O Si O O O O Si Si O Si O O Si Si Si O Si O O O Si Si O O O O Si Si O O O O Si O O O O O Si O Si Si O Si O O O O Si O O O O O O O O Si O Si Si Si O O Si O O O O O Hf O O O O O O Hf Hf Hf Hf O Hf Hf O O O O O O O Hf O Hf O O O O O O Hf O Hf Hf O O Hf O Hf O O O O O Hf Hf Hf O O Hf O O O Hf O O O Hf Hf O O Hf O O O O Hf Hf O O O O O O La O O P P O P O O O P O P O O O La O O O O P", "tags": "10011100110111100111001010010100011010000001010000110001011001111111010121122121211112211111222221211221122211222122111111112222111221221211222211111111111111111111111111", "positions_angstrom": [[8.905, 6.413, 13.057], [4.109, 6.675, 7.379], [1.584, 4.051, 7.902], [9.059, 9.919, 12.047], [7.103, 5.523, 11.26], [0.109, 4.111, 10.516], [2.352, 7.379, 5.626], [8.678, 5.124, 7.519], [3.164, 2.226, 10.113], [0.85, 0.402, 12.443], [1.629, 8.667, 6.346], [7.421, 6.547, 12.484], [0.362, 8.088, 12.448], [1.848, 8.911, 9.522], [6.582, 0.052, 12.215], [1.655, 8.47, 7.972], [7.398, 9.168, 8.435], [3.787, 7.705, 11.471], [7.602, 9.531, 11.522], [0.609, 4.063, 15.946], [3.836, 0.393, 6.204], [2.869, 3.189, 7.434], [4.789, 6.574, 10.849], [0.127, 3.354, 7.738], [10.454, 6.478, 12.553], [7.943, 5.652, 6.155], [7.91, 9.407, 5.335], [0.453, 9.364, 10.224], [6.96, 10.434, 7.515], [2.584, 7.756, 10.372], [5.672, 6.67, 7.799], [6.789, 10.482, 5.894], [5.194, 10.15, 5.654], [2.796, 10.185, 9.728], [4.401, 9.222, 11.708], [5.534, 3.272, 6.56], [0.103, 9.565, 11.804], [0.074, 8.82, 5.858], [6.182, 8.06, 8.494], [6.534, 6.389, 6.467], [7.602, 4.289, 5.283], [2.514, 9.981, 5.952], [3.943, 3.288, 6.205], [4.529, 9.21, 16.447], [9.007, 8.393, 6.061], [5.012, 10.48, 12.564], [3.984, 0.674, 7.809], [2.973, 6.073, 6.373], [8.116, 2.613, 7.186], [3.692, 1.853, 5.45], [0.322, 2.968, 11.694], [1.427, 4.265, 9.539], [9.042, 3.619, 8.034], [3.614, 4.779, 5.55], [7.008, 1.477, 5.25], [5.168, 3.844, 10.881], [8.846, 6.849, 5.508], [10.447, 5.593, 11.175], [6.375, 6.233, 13.698], [8.65, 8.45, 7.659], [5.913, 5.393, 8.767], [3.752, 0.89, 9.345], [5.256, 1.15, 9.995], [0.42, 1.922, 12.932], [4.585, 2.345, 10.951], [5.724, 5.323, 10.42], [7.176, 8.038, 11.936], [9.216, 3.685, 9.681], [7.038, 2.917, 6.02], [7.69, 9.654, 9.914], [1.665, 5.462, 7.124], [4.456, 1.526, 12.368], [0.574, 5.929, 24.744], [7.364, 2.874, 20.745], [1.626, 3.913, 20.605], [8.214, 7.67, 22.735], [5.494, 0.675, 22.93], [10.357, 0.342, 15.396], [8.259, 2.418, 24.69], [9.544, 8.88, 21.089], [0.569, 2.429, 24.749], [1.091, 9.478, 16.201], [0.702, 7.578, 20.704], [6.802, 5.442, 17.982], [3.688, 6.176, 19.44], [0.567, 9.432, 24.75], [6.966, 4.169, 24.317], [7.833, 7.85, 20.698], [5.288, 6.696, 18.405], [1.344, 9.717, 20.373], [2.637, 10.441, 15.294], [4.798, 1.101, 16.182], [8.214, 4.167, 22.732], [8.258, 9.415, 24.695], [5.493, 4.174, 22.927], [1.716, 7.68, 24.321], [0.244, 0.677, 22.933], [0.117, 1.003, 20.014], [2.964, 7.686, 22.734], [1.941, 2.039, 20.065], [4.66, 2.462, 21.054], [8.214, 0.666, 22.737], [5.493, 7.678, 22.929], [8.688, 0.557, 19.821], [2.605, 6.408, 14.528], [0.242, 7.679, 22.934], [4.378, 2.425, 23.216], [6.965, 7.67, 24.32], [0.03, 1.662, 18.194], [1.88, 5.99, 20.786], [1.714, 0.679, 24.324], [8.263, 5.914, 24.69], [9.63, 2.424, 23.218], [10.059, 2.649, 21.119], [5.817, 2.423, 24.744], [3.01, 9.431, 24.694], [8.922, 2.344, 16.038], [5.551, 4.017, 18.728], [5.744, 4.027, 20.702], [8.87, 4.279, 20.343], [9.973, 3.354, 17.46], [2.861, 4.399, 14.93], [1.703, 7.749, 15.66], [6.922, 0.798, 20.51], [2.965, 4.178, 22.731], [3.015, 5.93, 24.685], [3.012, 2.433, 24.693], [9.632, 5.924, 23.218], [0.154, 4.286, 19.266], [1.906, 9.951, 17.996], [4.652, 5.786, 21.088], [9.628, 9.426, 23.222], [6.963, 0.67, 24.321], [6.593, 9.296, 20.891], [5.821, 5.923, 24.741], [4.382, 5.926, 23.212], [7.302, 5.73, 20.166], [0.244, 4.174, 22.933], [8.278, 3.94, 18.414], [8.825, 6.233, 17.375], [1.719, 4.177, 24.319], [4.377, 9.427, 23.22], [5.816, 9.423, 24.748], [2.964, 0.684, 22.738], [7.861, 0.311, 15.115], [6.772, 7.767, 15.7], [6.48, 5.3, 16.016], [0.006, 7.423, 18.832], [3.922, 2.04, 18.405], [4.52, 6.621, 15.284], [3.77, 10.288, 19.643], [6.03, 6.547, 15.204], [1.867, 3.337, 15.388], [2.976, 4.34, 19.157], [9.093, 1.17, 15.069], [2.65, 7.99, 19.427], [2.414, 2.472, 16.492], [4.814, 10.127, 14.14], [2.531, 9.538, 19.342], [0.934, 5.82, 13.603], [4.144, 10.374, 15.546], [8.092, 8.182, 18.649], [9.713, 8.628, 16.827], [1.441, 2.494, 14.1], [6.728, 9.84, 16.989], [9.426, 1.797, 13.654], [9.672, 6.102, 21.127], [3.274, 7.192, 12.881], [6.09, 0.863, 18.76], [9.317, 7.581, 17.858]]}, "structure_after_r2SCAN": {"cell_angstrom": [10.5, 10.5, 30.0], "elements": "O O Si O O Si O O O O Si Si O Si O O Si Si Si O Si O O O Si Si O O O O Si Si O O O O Si O O O O O Si O Si Si O Si O O O O Si O O O O O O O O Si O Si Si Si O O Si O O O O O Hf O O O O O O Hf Hf Hf Hf O Hf Hf O O O O O O O Hf O Hf O O O O O O Hf O Hf Hf O O Hf O Hf O O O O O Hf Hf Hf O O Hf O O O Hf O O O Hf Hf O O Hf O O O O Hf Hf O O O O O O La O O P P O P O O O P O P O O O La O O O O P", "tags": "10011100110111100111001010010100011010000001010000110001011001111111010121122121211112211111222221211221122211222122111111112222111221221211222211111111111111111111111111", "positions_angstrom": [[8.932, 6.344, 13.058], [4.109, 6.675, 7.379], [1.584, 4.051, 7.902], [9.122, 9.789, 12.02], [7.182, 5.502, 11.168], [0.11, 4.046, 10.484], [2.352, 7.379, 5.626], [8.678, 5.124, 7.519], [3.192, 2.215, 10.138], [0.962, 0.248, 12.252], [1.629, 8.667, 6.346], [7.461, 6.458, 12.447], [0.429, 7.962, 12.406], [1.877, 8.869, 9.512], [6.656, 0.023, 12.188], [1.655, 8.47, 7.972], [7.398, 9.168, 8.435], [3.838, 7.664, 11.474], [7.643, 9.451, 11.526], [0.283, 3.619, 15.533], [3.836, 0.393, 6.204], [2.869, 3.189, 7.434], [4.818, 6.503, 10.877], [0.127, 3.354, 7.738], [10.485, 6.382, 12.571], [7.943, 5.652, 6.155], [7.91, 9.407, 5.335], [0.434, 9.204, 10.158], [6.96, 10.434, 7.515], [2.652, 7.736, 10.359], [5.672, 6.67, 7.799], [6.789, 10.482, 5.894], [5.194, 10.15, 5.654], [2.756, 10.192, 9.73], [4.473, 9.179, 11.654], [5.534, 3.272, 6.56], [0.146, 9.409, 11.738], [0.074, 8.82, 5.858], [6.182, 8.06, 8.494], [6.534, 6.389, 6.467], [7.602, 4.289, 5.283], [2.514, 9.981, 5.952], [3.943, 3.288, 6.205], [4.967, 9.325, 16.499], [9.007, 8.393, 6.061], [5.084, 10.428, 12.514], [3.984, 0.674, 7.809], [2.973, 6.073, 6.373], [8.116, 2.613, 7.186], [3.692, 1.853, 5.45], [0.306, 2.815, 11.558], [1.437, 4.247, 9.532], [9.042, 3.619, 8.034], [3.614, 4.779, 5.55], [7.008, 1.477, 5.25], [5.239, 3.793, 10.873], [8.846, 6.849, 5.508], [10.471, 5.488, 11.209], [6.379, 5.999, 13.581], [8.65, 8.45, 7.659], [5.913, 5.393, 8.767], [3.743, 0.872, 9.347], [5.264, 1.106, 9.971], [0.508, 1.738, 12.735], [4.632, 2.302, 10.946], [5.765, 5.281, 10.407], [7.188, 7.975, 11.979], [9.201, 3.673, 9.668], [7.038, 2.917, 6.02], [7.704, 9.606, 9.923], [1.665, 5.462, 7.124], [4.525, 1.476, 12.361], [1.204, 4.946, 24.49], [7.93, 2.001, 20.458], [2.11, 2.914, 20.448], [8.844, 6.687, 22.481], [6.124, -0.308, 22.676], [10.574, -0.277, 14.932], [8.888, 1.435, 24.436], [10.028, 7.896, 20.827], [1.199, 1.446, 24.495], [1.275, 9.336, 16.316], [1.118, 6.601, 20.372], [7.249, 4.548, 17.651], [4.13, 5.236, 19.306], [1.197, 8.448, 24.496], [7.596, 3.186, 24.063], [8.22, 6.928, 20.53], [5.722, 5.699, 18.273], [1.858, 8.698, 20.369], [2.854, 10.25, 15.476], [4.856, 1.227, 15.992], [8.844, 3.184, 22.478], [8.888, 8.432, 24.442], [6.123, 3.191, 22.673], [2.346, 6.697, 24.067], [0.874, -0.306, 22.679], [0.649, -0.018, 19.712], [3.594, 6.703, 22.48], [2.435, 1.036, 19.882], [5.391, 1.416, 20.811], [8.844, -0.317, 22.483], [6.123, 6.695, 22.675], [9.206, -0.309, 19.665], [2.679, 6.299, 14.514], [0.872, 6.696, 22.68], [5.008, 1.442, 22.962], [7.595, 6.687, 24.066], [0.523, 0.427, 17.755], [2.337, 5.004, 20.537], [2.344, -0.304, 24.07], [8.893, 4.931, 24.436], [10.259, 1.441, 22.965], [10.624, 1.687, 20.843], [6.447, 1.44, 24.49], [3.64, 8.448, 24.441], [9.096, 1.43, 16.052], [6.192, 2.996, 18.421], [6.281, 3.138, 20.372], [9.408, 3.345, 20.029], [10.541, 2.369, 17.169], [2.728, 4.261, 14.981], [1.917, 7.613, 15.732], [7.43, -0.074, 20.412], [3.595, 3.194, 22.477], [3.645, 4.946, 24.431], [3.642, 1.45, 24.439], [10.261, 4.94, 22.964], [0.751, 3.213, 18.975], [2.442, 9.268, 18.102], [5.22, 4.885, 20.878], [10.257, 8.443, 22.968], [7.593, -0.314, 24.068], [7.08, 8.421, 20.822], [6.451, 4.94, 24.487], [5.012, 4.943, 22.959], [7.795, 4.784, 19.918], [0.873, 3.191, 22.679], [8.9, 3.218, 18.085], [9.03, 5.694, 16.99], [2.349, 3.194, 24.065], [5.007, 8.444, 22.966], [6.446, 8.44, 24.494], [3.594, -0.3, 22.484], [8.072, -0.308, 14.65], [6.885, 7.25, 15.698], [6.608, 4.75, 15.747], [0.329, 6.58, 18.516], [4.48, 0.984, 18.441], [4.61, 6.226, 15.299], [4.351, 9.15, 19.759], [6.109, 6.081, 15.131], [1.702, 3.161, 15.131], [3.685, 3.292, 19.204], [9.285, 0.572, 14.776], [3.036, 7.029, 19.152], [2.022, 2.231, 16.315], [4.89, 10.017, 14.078], [3.053, 8.581, 19.336], [0.968, 5.753, 13.644], [4.391, 10.363, 15.52], [8.424, 7.439, 18.565], [9.926, 8.175, 16.8], [1.634, 2.337, 13.783], [7.347, 9.249, 16.758], [9.579, 1.558, 13.567], [10.22, 5.092, 20.87], [3.332, 7.18, 12.904], [6.615, -0.064, 18.645], [9.594, 6.93, 17.643]]}, "run_times": ["melt and quench of 2 cells with the learned potential PET-MAD, 64 runs (170 atoms): 2,454 to 5,757 s each on 4 vCPUs (AMD EPYC, Intel Xeon).", "r²SCAN relaxation, 128 runs (170 atoms): 108 to 1,222 s each on 16 vCPUs (AMD EPYC, Intel Xeon).", "HSE06 single point, 4 runs (170 atoms): 408 to 921 s each on 16 vCPUs (AMD EPYC, Intel Xeon)."]}